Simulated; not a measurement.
{"formula": "BaSnGe3O9", "space_group": "P-6c2", "property": "effective masses", "method": {"name": "r²SCAN without spin–orbit coupling or phonons, as the bare bands' conductivity masses, averaged over each edge's carriers at 300 K", "program": "The DFT code and BoltzTraP2 26.3.1", "known_error": "We have no test on bands as narrow as its holes', whose masses depend strongly on the functional, and whose real carriers often hop as small polarons, while in our tests the electrons' masses of 12 semiconductors were 8% off HSE06's."}, "notes": ["A carrier's mass is the harmonic mean over directions.", "The distance to the next band is the least at one k-point, among the states within 0.1 eV of the edge.", "The remaining notes are on the crystal's structure and ground state.", "The gap in r²SCAN is typically 20 to 30% too narrow, by our tests."], "caution": "Some of these results are doubtful; see the notes after them.", "values": {"electron_mass_mₑ": 0.4, "electron_masses_by_direction_mₑ": {"in the ab plane": 0.42, "along c": 0.37}, "electron_density_of_states_mass_mₑ": 0.39, "effective_density_of_conduction_states_at_300_K_per_cm3": 6.2e+18, "conduction_bottom_at": "Γ", "distance_to_the_next_conduction_band_eV": 1.72, "hole_mass_mₑ": 4.9, "hole_masses_by_direction_mₑ": {"in the ab plane": 11, "along c": 2.3}, "hole_density_of_states_mass_mₑ": 9.0, "effective_density_of_valence_states_at_300_K_per_cm3": 6.8e+20, "valence_top_at": "K", "distance_to_the_next_valence_band_eV": 0.02}, "structure": {"cell": {"a": 6.927, "c": 10.302}, "sites": [["Ba", "2a", 0, 0, 0], ["Sn", "2c", "1/3", "2/3", 0], ["Ge", "6k", 0.4453, 0.0389, 0.25], ["O", "6k", 0.3979, 0.268, 0.25], ["O", "12l", 0.0989, 0.4092, 0.1091]], "relaxed_in": "r²SCAN", "starting_structure": "a measured one from the Crystallography Open Database"}, "ground_state": {"method": "r²SCAN", "program": "dft", "energy_above_hull_meV_per_atom": 7, "magnetic_order": "none"}, "notes_on_the_results": {"notes": ["HSE06 puts the valence top at M, so the holes' masses may differ from these."]}, "run_times": {"this_property": ["r²SCAN single point with band energies, 5 runs (28 atoms, 48 k-points): from 14 s (bands at 21 k-points) to 79 s (bands at 320 k-points) on 16 vCPUs (AMD EPYC), summing to 3.8 min.", "r²SCAN single point with band energies, 2 runs (28 atoms, 48 k-points): 44 s (bands at 3 k-points) and 48 s (bands at 1 k-point) on 4 vCPUs (Intel Xeon).", "BoltzTraP2, band interpolation and Boltzmann transport (28 atoms, 7 bands, 220 irreducible k-points): 10 s on 4 vCPUs (AMD EPYC).", "Together these used 68 vCPU-minutes."]}}